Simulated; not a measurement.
{"formula": "Yb3PbO", "space_group": "Pm-3m", "property": "band gap", "method": {"name": "HSE06, without phonons or spin–orbit coupling, but for the values that name the coupling", "program": "dft", "known_error": "In our tests HSE06 closed several narrow gaps, of up to 0.3 eV, and an optical one of 0.75 eV. A zero can also be false where the real crystal has a lower symmetry."}, "notes": ["The calculation keeps the crystal's symmetry, so it could miss a gap that needs orbitals or charges to order, or atoms to pair.", "The change that spin–orbit coupling makes to the gap is from HSE06 made self-consistent with it.", "A gap that the coupling opens usually lies between inverted bands.", "The remaining notes are on the crystal's structure and ground state.", "r²SCAN binds trivalent Yb too weakly, by about 0.6 eV for each Yb atom beyond its usual error, and divalent YbCl₂ by 0.4, in our tests against measurement."], "caution": "The crystal's structure or ground state is in some doubt; see the notes after the results.", "values": {"band_gap_eV": 0.0, "band_gap_with_spin_orbit_eV": 0.08}, "structure": {"cell": {"a": 4.789}, "sites": [["Yb", "3c", 0, 0.5, 0.5], ["Pb", "1a", 0, 0, 0], ["O", "1b", 0.5, 0.5, 0.5]], "relaxed_in": "r²SCAN", "starting_structure": "a measured one from the Crystallography Open Database"}, "ground_state": {"method": "r²SCAN", "program": "dft", "energy_above_hull_meV_per_atom": 0, "band_gap_eV": 0.0, "band_gap_with_spin_orbit_eV": 0.0, "magnetic_order": "none"}, "notes_on_the_results": {"notes": ["The valence and conduction bands overlap, by at least 0.35 eV.", "The remaining notes are on the crystal's structure and ground state.", "r²SCAN puts ytterbium's filled 4f states too high, which often closes a gap. In that functional the crystal's electrons nearly fill whole bands, so the real one may well be a semiconductor.", "Spin–orbit coupling takes the ground state's density of states at the Fermi level from 0.29 to 7.77 per eV per atom. So large a change may come from a sharp peak, and is then unreliable."]}, "run_times": {"this_property": ["HSE06 single point with band energies (5 atoms, 128 k-points, bands at 3 k-points): 43 s on 16 vCPUs (AMD EPYC).", "HSE06+SOC single point with band energies, 4 runs (5 atoms, 128 k-points): from 2.9 min (bands at 2 k-points) to 5.3 min (bands at 6 k-points) on 16 vCPUs (AMD EPYC), summing to 18 min.", "Together these used 4.9 vCPU-hours."]}}